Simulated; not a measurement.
{"formula": "C6H8CuN6O8", "space_group": "P2_1/c", "property": "electric field gradients and quadrupole couplings", "method": {"name": "r²SCAN+rVV10", "program": "dft", "known_error": "In our tests on 74 crystals, none a known magnet or with a U, 83 quadrupole couplings lay typically 10% from the measured ones, but small ones can be far off, and in four salts with nearly degenerate d orbitals Fe's Mössbauer splittings were mostly 1.6 to 3 times too large."}, "notes": ["The gradients are for atoms at rest. Vzz is the tensor's principal value of largest size. A coupling is the size of eQVzz/h, for the isotope's tabulated quadrupole moment Q (Stone, IAEA, INDC(NDS)-0833, 2021). A site's number counts its element's sites in the structure's order.", "The gradients are those of the magnetic state, whose order, uneven filling of the orbitals or slight distortion can give a site a gradient or an asymmetry that the structure's symmetry forbids. Where it makes a site's atoms differ, the largest is given. An NQR line leaves out the hyperfine field of that order, which would split it.", "Our tests had no ²H, and no ¹⁴N in a molecule. Where water or a CH₃, NH₃ or NH₄ group turns, a measured coupling is an average, and can be far smaller.", "The remaining notes are on the crystal's structure and ground state.", "Without a U, the gap in r²SCAN+rVV10 of a compound with moments on an open d shell can be several times too narrow.", "r²SCAN+rVV10 can choose the wrong magnetic order, or give one to a crystal that really has none."], "caution": "Some of these results are doubtful; see the notes after them.", "structure": {"cell": {"a": 6.84, "b": 12.2, "c": 6.786, "beta": 115.55}, "sites": [["Cu", "2a", 0, 0, 0], ["C", "4e", 0.1917, 0.1293, 0.7828], ["C", "4e", 0.2141, 0.5762, 0.2439], ["C", "4e", 0.3027, 0.0335, 0.7515], ["O", "4e", 0.0399, 0.1206, 0.8429], ["O", "4e", 0.088, 0.598, 0.3325], ["O", "4e", 0.3923, 0.0358, 0.2635], ["O", "4e", 0.4498, 0.6384, 0.8091], ["N", "4e", 0.2421, 0.2303, 0.7478], ["N", "4e", 0.2546, 0.6568, 0.1362], ["N", "4e", 0.4904, 0.0456, 0.7224], ["H", "4e", 0.1474, 0.2075, 0.2561], ["H", "4e", 0.1871, 0.7311, 0.1338], ["H", "4e", 0.3383, 0.6449, 0.0458], ["H", "4e", 0.3543, 0.2417, 0.6904]], "relaxed_in": "r²SCAN+rVV10", "starting_structure": "a measured one from the Crystallography Open Database"}, "values": {"sites": {"Cu": {"Vzz_1e21_V_per_m2": -10.7, "asymmetry": 0.33, "Vzz_axis": "at 87° to its shortest bond (to O)", "isotope": "63Cu", "quadrupole_coupling_size_MHz": 57.1, "highest_NQR_line_MHz": 29.1}, "C1": {"Vzz_1e21_V_per_m2": 2.99, "asymmetry": 0.37}, "C2": {"Vzz_1e21_V_per_m2": 3.02, "asymmetry": 0.45}, "C3": {"Vzz_1e21_V_per_m2": 3.15, "asymmetry": 0.98}, "O1": {"Vzz_1e21_V_per_m2": 12.4, "asymmetry": 0.65, "isotope": "17O", "quadrupole_coupling_size_MHz": 7.66, "highest_NQR_line_MHz": 2.15}, "O2": {"Vzz_1e21_V_per_m2": 12.1, "asymmetry": 0.6, "isotope": "17O", "quadrupole_coupling_size_MHz": 7.52, "highest_NQR_line_MHz": 2.13}, "O3": {"Vzz_1e21_V_per_m2": 21.2, "asymmetry": 0.91, "isotope": "17O", "quadrupole_coupling_size_MHz": 13.1, "highest_NQR_line_MHz": 3.52}, "O4": {"Vzz_1e21_V_per_m2": 21.0, "asymmetry": 0.89, "isotope": "17O", "quadrupole_coupling_size_MHz": 13.0, "highest_NQR_line_MHz": 3.51}, "N1": {"Vzz_1e21_V_per_m2": -5.93, "asymmetry": 0.5, "isotope": "14N", "quadrupole_coupling_size_MHz": 2.93, "highest_NQR_line_MHz": 2.56}, "N2": {"Vzz_1e21_V_per_m2": -6.75, "asymmetry": 0.36, "isotope": "14N", "quadrupole_coupling_size_MHz": 3.33, "highest_NQR_line_MHz": 2.8}, "N3": {"Vzz_1e21_V_per_m2": 2.04, "asymmetry": 0.57, "isotope": "14N", "quadrupole_coupling_size_MHz": 1.01, "highest_NQR_line_MHz": 0.902}, "H1": {"Vzz_1e21_V_per_m2": 3.32, "asymmetry": 0.16, "isotope": "2H", "quadrupole_coupling_size_MHz": 0.23, "highest_NQR_line_MHz": 0.181}, "H2": {"Vzz_1e21_V_per_m2": 3.44, "asymmetry": 0.16, "isotope": "2H", "quadrupole_coupling_size_MHz": 0.238, "highest_NQR_line_MHz": 0.188}, "H3": {"Vzz_1e21_V_per_m2": 3.32, "asymmetry": 0.18, "isotope": "2H", "quadrupole_coupling_size_MHz": 0.23, "highest_NQR_line_MHz": 0.183}, "H4": {"Vzz_1e21_V_per_m2": 3.47, "asymmetry": 0.13, "isotope": "2H", "quadrupole_coupling_size_MHz": 0.24, "highest_NQR_line_MHz": 0.188}}}, "ground_state": {"method": "r²SCAN+rVV10", "program": "dft", "energy_above_hull_meV_per_atom": 306, "magnetic_order": "ferromagnetic", "kind_of_order_is_decided_in_this_method": false}, "notes_on_the_results": {"notes": ["By Löwdin's projections, Cu's d orbitals hold 9.25 electrons, and dxy + dx²−y² − (dxz + dyz)/2 − dz² is −0.61, with z along the axis of Vzz. These counts move charge from anions to cations, so they compare only between sites with like neighbours, and to about 0.03 electron. A positive imbalance makes Vzz more positive, but uneven p orbitals, which aren't counted, often outweigh it.", "Where the asymmetry is near 1, Vzz's sign and axis say little.", "The remaining notes are on the crystal's structure and ground state.", "Its volume ends 5% smaller than in the measured structure from which it began. The calculation leaves out thermal and zero-point expansion.", "The magnetic order is undecided, since the lowest states are too close to rank with confidence."]}, "run_times": {"this_property": ["r²SCAN+rVV10 single point with electric field gradients (58 atoms, 90 k-points, spin-polarised): 87 s on 16 vCPUs (Intel Xeon).", "r²SCAN+rVV10 single point (58 atoms, 90 k-points, spin-polarised): 2.2 min on 16 vCPUs (Intel Xeon).", "Together these used 59 vCPU-minutes."]}}